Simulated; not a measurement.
{"formula": "Tl2Cr2US6", "space_group": "C2/m", "property": "orbital make-up of the electronic states", "method": {"name": "r²SCAN, with Löwdin's projections of the states", "program": "our DFT code", "known_error": "In our tests on 61 crystals, our DFT code and VASP agreed within 0.05 eV on a centre and 1 point on a share nine times in ten, but another choice of orbitals often changes a share by 10 to 60% of itself, and typically moves a centre by 0.1 eV, or by 0.3 for an early metal's d and 0.7 for a metal's p."}, "notes": ["Our DFT code projects the states on free atoms' orbitals, made orthogonal by Löwdin's method, and our own script averages over energy, so counts and shares are approximate.", "A shell's centre is the mean energy of the middle 80% of its filled states, over all its element's atoms, and its marks are the means around their 10% and 90% points. Its count includes its share of the bonds, so a formally empty shell has one too.", "Energies are from the valence-band top, and states are counted down to −12 eV, or −17 for Tl 6s, Tl 6p, Cr 3d, U 6d and S 3p. A shell may have gaps between its marks, so its centre is a mean and needn't be a level. Weight in a distant band can pull a mark far out, and the centre too.", "In reality the 5f states of U are much changed by spin–orbit coupling and by correlation, which are left out, so their figures are only a rough guide.", "The shares of the highest filled and the lowest empty state are means over any states that are degenerate with them. Those within 0.3 eV can differ, since a flatter band nearby can outweigh that state.", "The rest of the states lies in shells that aren't named, such as most elements' outer s, or in no orbital, as between the atoms. Most metals' empty p shells aren't projected on, so their neighbours' counts and shares take in part of that weight.", "The d shell of U is wide enough to take in part of the neighbours' states, so its weight in the filled states can be too high.", "These states are calculated without spin–orbit coupling, which would split Tl 6p.", "The remaining notes are on the crystal's structure and ground state.", "A partly filled 5f shell has several states in r²SCAN, and a calculation can end in one that is up to 0.1 eV per atom above the lowest, with another gap and another ranking of the magnetic orders.", "The ground state's moments on uranium are the spins alone, without the orbital moments that spin–orbit coupling brings. The real moments on uranium, and their order, may be quite different, or they may vanish.", "r²SCAN puts the filled 5f levels of uranium too high and the empty ones too low, so the real gap may be much wider than r²SCAN's.", "The ground state's band edges weren't searched for again with spin–orbit coupling, so its gap with that may be too wide. The ground state's two gaps alone don't show whether spin–orbit coupling has inverted the bands.", "r²SCAN can choose the wrong magnetic order, or give one to a crystal that really has none."], "structure": {"cell": {"a": 6.297, "b": 11.089, "c": 7.839, "beta": 104.63}, "sites": [["Tl", "4g", 0, 0.1598, 0], ["Cr", "4h", 0, 0.3334, 0.5], ["U", "2c", 0, 0, 0.5], ["S", "4i", 0.3062, 0, 0.3175], ["S", "8j", 0.2357, 0.1815, 0.6821]], "relaxed_in": "r²SCAN", "starting_structure": "a calculated one from the Alexandria database"}, "values": {"filled_shells": {"Tl 6s": {"electrons_per_atom": 1.8, "centre_eV": -5.35, "lower_mark_eV": -7.0, "upper_mark_eV": -2.1}, "Tl 6p": {"electrons_per_atom": 0.9, "centre_eV": null, "lower_mark_eV": null, "upper_mark_eV": -2.0}, "Cr 3d": {"electrons_per_atom": 4.7, "centre_eV": -2.79, "lower_mark_eV": -5.4, "upper_mark_eV": -1.4}, "U 6d": {"electrons_per_atom": 2.4, "centre_eV": null, "lower_mark_eV": null, "upper_mark_eV": -2.3}, "U 5f": {"electrons_per_atom": 2.9, "centre_eV": -0.84, "lower_mark_eV": -3.0, "upper_mark_eV": -0.1}, "S 3p": {"electrons_per_atom": 4.6, "centre_eV": -3.3, "lower_mark_eV": -5.2, "upper_mark_eV": -1.7}}, "shares_within_0.3_eV_of_the_valence_band_top_percent": {"U 5f": 83, "S 3p": 8, "Cr 3d": 6, "Tl 6p": 1, "the rest": 1}, "shares_within_0.3_eV_of_the_conduction_band_bottom_percent": {"U 5f": 38, "Cr 3d": 30, "S 3p": 14, "Tl 6p": 9, "U 6d": 2, "Tl 6s": 1, "the rest": 6}, "shares_of_the_highest_filled_state_percent": {"U 5f": 79, "S 3p": 15, "Tl 6s": 2, "Cr 3d": 1, "Tl 6p": 1, "the rest": 1}, "shares_of_the_lowest_empty_state_percent": {"U 5f": 39, "Cr 3d": 35, "S 3p": 9, "Tl 6p": 8, "U 6d": 2, "Tl 6s": 1, "the rest": 6}}, "ground_state": {"method": "r²SCAN", "program": "our DFT code", "energy_above_hull_meV_per_atom": 28, "magnetic_order": "antiferromagnetic"}, "notes_on_the_results": {"notes": ["Part of Tl 6p lies far down, among the s bands, which pull its lower mark down to −13.1 eV, and can pull its centre too, which comes out at −5.49 eV, so neither is given as a value.", "Part of U 6d lies far down, among the s bands, which pull its lower mark down to −13.3 eV, and can pull its centre too, which comes out at −5.66 eV, so neither is given as a value."]}, "run_times": {"this_property": ["Our DFT code, r²SCAN single point with density of states (44 atoms, 108 k-points, 300-point k-mesh for the density of states, spin-polarised): 31 min on 32 vCPUs (Intel Xeon)."]}}